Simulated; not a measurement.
{"formula": "Hf2N2Se", "space_group": "P6_3/mmc", "property": "doping limits", "method": {"name": "r²SCAN supercells of the charged native defects, at one k-point, corrected for their size, and set against HSE06's band edges", "program": "VASP 6.6.1, with our DFT code for the band edges and the permittivity, and pydefect 0.10.1 for the correction", "known_error": "Where two crystals' limits differed by 0.75 eV or more, the one with the lower value had reached the higher measured carrier density in 26 of 26 p-type pairs, mostly against three oxides, and 36 of 47 n-type ones, and in wide gaps the limits can be too hopeful by 0.7 eV or more."}, "notes": ["The limits are from vacancies of Hf, N and Se; interstitial Hf, N and Se; the antisites N on Hf, Se on N, Se on Hf, Hf on N, Hf on Se and N on Se. Net charges are in brackets, with any spin. With its electrons paired, each is taken at its usual charges, or, if it has none, at growing charges of both signs, up to one that is too great for it, and beyond 4 only as far as its ions' full charges lead. Unpaired electrons are tried where one of those states has a level for them. A listed state needn't be the defect's stable one anywhere in the gap, and at a high charge may include carriers that the host traps beside it. The supercell has 70 atoms, and its images lie 9.6 Å apart. There, at one mean-value k-point, away from Γ, VASP relaxed 104 defect structures with PBEsol, and then, with r²SCAN, each defect's best at each charge that it held. A relaxation stops, often at its first step in the second functional, once it is predicted to gain under 4 meV more in the first or 8 meV in the second, and that gain is counted. One that runs out of steps may have up to 50 meV left. The size correction (after Kumagai and Oba) uses a static permittivity of 18 to 28 by axis.", "A limit is the Fermi level at which the first of these native defects costs nothing, and says nothing of whether a dopant dissolves or is shallow."], "values": {"host_band_gap_eV": 1.47, "p_type_limit_above_valence_band_eV": -0.18, "n_type_limit_below_conduction_band_eV": -1.2, "growth_for_these_limits": "the best for each doping"}, "structure": {"cell": {"a": 3.616, "c": 13.185}, "sites": [["Hf", "4f", "1/3", "2/3", 0.0981], ["N", "4f", "1/3", "2/3", 0.5659], ["Se", "2b", 0, 0, 0.25]], "relaxed_in": "r²SCAN", "starting_structure": "a calculated one from the Open Quantum Materials Database"}, "ground_state": {"method": "r²SCAN", "program": "our DFT code", "energy_above_hull_meV_per_atom": 0, "magnetic_order": "none"}, "notes_on_the_results": {"notes": ["Aligned by the mean electrostatic potential, HSE06's valence-band top lies 0.32 eV below r²SCAN's, and its conduction-band bottom 0.20 eV above r²SCAN's, whose gap is 0.95 eV with the supercell's settings. These values leave out spin–orbit coupling, which narrows the ground state's gap by 0.04 eV. The chemical potentials are bounded by the crystal's competing phases, calculated in our DFT code with r²SCAN at 0 K, and by N₂ at 1000 K and 1 bar, with free energies from CODATA and the NIST-JANAF tables. Any lower form of its own formula is ignored.", "p-type limit: −0.18 eV, counted from the valence-band top into the gap, and so inside the band. Only with the Fermi level there would the N vacancy (3+) cost nothing. By HSE06's edges that is too near the edge to tell whether p-type doping is hindered. This is in the growth that favours p-type doping most, with chemical potentials, counted from the elements at 0 K, of −3.39 eV for Hf, −1.03 eV for N and −0.64 eV for Se, in equilibrium with N₂ gas at 1000 K and 1 bar and solid HfSe₂ from the Materials Project.", "In that growth, with the Fermi level at the valence-band top, the formation energies, in the order in which the donors would pin it, are 0.53 eV for the N vacancy (3+), 0.62 eV for the Se vacancy (2+), 0.73 eV for the N vacancy (2+, spin 1/2), 3.74 eV for interstitial Hf (4+), 5.88 eV for Hf on Se (6+), 5.46 eV for Hf on Se (5+, spin 1/2), 6.76 eV for Hf on N (6+, spin 1/2), 1.13 eV for the N vacancy (+), 8.29 eV for Hf on N (7+), 6.10 eV for Hf on N (5+), 5.67 eV for Hf on Se (4+, spin 1), 4.31 eV for interstitial Hf (3+, spin 1/2), 6.47 eV for Hf on N (4+, spin 1/2), 1.70 eV for the Se vacancy (+, spin 1/2), 5.87 eV for interstitial N (3+), 6.09 eV for Hf on Se (3+, spin 1/2), 6.90 eV for Hf on N (3+, spin 1), 2.53 eV for Se on N (+), 5.64 eV for interstitial N (2+, spin 1/2), 6.75 eV for Hf on Se (2+), 7.91 eV for Hf on N (2+, spin 1/2), 4.08 eV for interstitial N (+), 5.88 eV for Se on Hf (+, spin 1/2), 7.84 eV for Hf on Se (+, spin 1/2), 9.19 eV for N on Hf (+) and 9.24 eV for Hf on N (+). Where a defect costs more at a greater charge, by these energies it never takes that charge with the Fermi level in the gap. Around the N vacancy (3+), its 4 nearest Hf (at first 2.13 to 2.16 Å away) move about 0.25 Å outwards.", "n-type limit: −1.20 eV, counted from the conduction-band bottom into the gap, and so inside the band. Only with the Fermi level there would the Hf vacancy (4−) cost nothing. This is in the growth that favours n-type doping most, with chemical potentials, counted from the elements at 0 K, of −1.05 eV for Hf, −2.78 eV for N and −1.80 eV for Se, in equilibrium with solid HfSe₂ from the Materials Project and solid HfN from OQMD. The limit depends on how stable solid HfN really is, for which only a predicted structure was used.", "In that growth, with the Fermi level at the conduction-band bottom, the formation energies, in the order in which the acceptors would pin it, are 4.82 eV for the Hf vacancy (4−), 4.54 eV for interstitial N (3−), 1.74 eV for the N vacancy (−), 10.70 eV for N on Hf (5−), 10.51 eV for N on Hf (4−, spin 1/2), 5.41 eV for interstitial N (2−, spin 1/2), 2.93 eV for N on Se (−), 10.57 eV for N on Hf (3−), 7.90 eV for Se on Hf (2−), 9.16 eV for interstitial Se (2−), 5.28 eV for interstitial N (−), 10.60 eV for N on Hf (2−, spin 1/2), 8.67 eV for Se on Hf (−, spin 1/2), 9.13 eV for Hf on N (−), 9.71 eV for interstitial Se (−, spin 1/2) and 11.22 eV for N on Hf (−). Where a defect costs more at a greater charge, by these energies it never takes that charge with the Fermi level in the gap. Around the Hf vacancy (4−), its 4 nearest N (at first 2.13 to 2.16 Å away) move about 0.2 Å outwards.", "N on Hf (3+), N on Hf (2+) and Se on Hf (2+) are left out, since each doesn't hold that charge here, and takes electrons from the valence band or from distant atoms. The N vacancy (3−), the N vacancy (2−), the Se vacancy (2−), the Se vacancy (−), N on Hf (7−), N on Hf (6−), Se on Hf (4−), Se on Hf (3−), Hf on N (3−), Hf on N (2−), Hf on Se (2−), Hf on Se (4−), Hf on Se (−) and Hf on Se (3−) are left out, since each doesn't hold that charge here, and gives electrons to the conduction band or to distant atoms. Whether a defect holds a charge was tested only in PBEsol or r²SCAN, so a state that is left out might be held with the Fermi level between r²SCAN's band edge and HSE06's. Both limits lie beyond r²SCAN's own band edges, so such a state could pin the Fermi level sooner. A hole or an electron in a wide orbital that is made of a band's own states is taken to move with that band's edge from r²SCAN to HSE06. The formation energies above include that change, which is 0.64 eV for N on Hf (+), 0.32 eV for Se on Hf (+, spin 1/2), 0.64 eV for Hf on N (7+), 0.40 eV for the N vacancy (−) and 0.40 eV for Hf on N (−). Far inside a band, a charge state that wasn't calculated can form first. So may one that the defect doesn't hold at the band's edge. Such a limit can therefore be too hopeful, by up to about 1 eV.", "The remaining notes are on the crystal's structure and ground state.", "An estimate puts this formula's other structure higher. It rests on a stored DFT result in VASP's r²SCAN+rVV10, shifted by a fit to the scale of our DFT code's r²SCAN. Only the shift depends on a structure that a learned potential relaxed.", "At its size, the gap in r²SCAN is typically 20 to 40% too narrow, by our tests, and can be under half the real one."]}, "run_times": {"this_property": ["Our DFT code, r²SCAN single point (10 atoms, 98 k-points): 5 s on 4 vCPUs (AMD EPYC).", "Our DFT code, HSE06 single point with band energies (10 atoms, 128 k-points, bands at 1 k-point): 47 s on 16 vCPUs (AMD EPYC).", "Our DFT code, r²SCAN single point with band energies (10 atoms, 192 k-points, bands at 4 k-points): 5 s on 4 vCPUs (AMD EPYC).", "Our DFT code, r²SCAN DFPT Γ-point phonons, permittivity and Born charges with their ground state (10 atoms, 128 k-points, further k-points of its own for the field's response): 25 s on 16 vCPUs (AMD EPYC).", "pydefect, finite-size charge corrections, 149 runs: 2 to 4 s each on 4 vCPUs, summing to 6.4 min.", "Its runs, timed or not, include those on the perfect crystal, and any on an element, but not those behind its hull of competing phases."]}}